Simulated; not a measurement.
{"formula": "Al", "space_group": "Im-3m", "property": "surface energy and work function", "of": {"face": "(1 0 0)", "termination": "Al, with Al at 1.59 Å beneath it as cut"}, "method": {"name": "r²SCAN on a slab", "program": "dft", "known_error": "In our r²SCAN tests, work functions were 0.2 eV too low on average and up to 0.7 (37 faces of 16 crystals), and five elements' mean surface energies within 21% of measurement; compounds' are untested."}, "notes": ["The surface stress is rough: in our test on one face of a metal, it went from 0.8 to 1.9 N/m with the mesh and the thickness.", "The cut breaks 59.0 Al–Al (2.76 to 3.19 Å) bonds per nm², for the two new faces together.", "The slab is bare and stoichiometric. A learned potential (PET-OMat) chose its cut and starting positions, from which r²SCAN relaxed it. A reconstruction may have been missed, and no other thickness was tried.", "The remaining notes are on the crystal's structure and ground state.", "A real form can lie above another if it is made at high pressure or temperature. DFT can also misrank two forms, as r²SCAN puts rutile above anatase, and hcp Co above bcc."], "caution": "Some of these results are doubtful; see the notes after them.", "values": {"surface_energy_J_per_m2": 1.13, "work_function_eV": 4.22, "tensile_surface_stress_averaged_over_directions_N_per_m": 2.1, "outer_atoms_move_out_from_slab_middle_A": {"Al": 0.04}}, "measured": ["Measured on Al (phase not stated): mean surface energy 1.08 J/m² (at melting point).", "Measured on Al (Fm-3m): mean surface energy 0.98 J/m² (crystal-vapor).", "Measured on Al (Fm-3m): mean surface energy 0.98 J/m².", "Measured on Al (fcc, Fm-3m): work function 4.2 eV (single crystal, (100) face).", "Measured on Al (Fm-3m): work function 4.2 eV (single crystal, (100) face, photoelectric).", "Measured on Al (fcc, Fm-3m): work function 4.41 eV ((100) face)."], "structure": {"cell": {"a": 3.189}, "sites": [["Al", "2a", 0, 0, 0]], "relaxed_in": "r²SCAN", "starting_structure": "a calculated one from the Materials Project", "slab": {"atoms": 10, "thickness_A": 15.9, "surface_cell": {"a": 3.19, "b": 3.19, "gamma": 90.0}}}, "ground_state": {"method": "r²SCAN", "program": "dft", "energy_above_hull_meV_per_atom": 114, "magnetic_order": "none"}, "notes_on_the_results": {"notes": ["Another cut of this face, which the learned potential puts about as low or lower, wasn't calculated to the end or failed a check.", "The remaining notes are on the crystal's structure and ground state.", "Another structure of this formula, a measured one (COD 9012002) in space group Fm-3m, lies 113 meV per atom below the crystal."]}, "run_times": {"this_property": ["The learned potential PET-OMat, first guess at the structure, which DFT may not use (1 atom): 7 s on 4 vCPUs (Intel Xeon).", "The learned potential PET-OMat, screening and relaxations of candidate slabs, 3 runs (at most 112 atoms): from 25 s (1 face) to 63 s (7 faces) on 16 vCPUs, summing to 2.2 min.", "r²SCAN relaxation in a fixed cell, 4 runs (cell with vacuum, 4 steps): from 6 s (10 atoms, 144 k-points) to 18 s (34 atoms, 40 k-points) on 16 vCPUs, summing to 46 s.", "r²SCAN single point, 5 runs: from 16 s (1 atom, 11,849 k-points) to 28 s (1 atom, 10,224 k-points) on 4 vCPUs (AMD EPYC), summing to 1.8 min.", "r²SCAN single point, 3 runs: from 12 s (2 atoms, 5,964 k-points) to 23 s (34 atoms, 84 k-points, cell with vacuum) on 16 vCPUs (AMD EPYC), summing to 50 s.", "Together these used 69 vCPU-minutes.", "These runs were for 4 cuts of its faces together."]}}